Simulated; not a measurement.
{"formula": "YRu2IrC", "space_group": "P4/mmm", "property": "Bader charges", "method": {"name": "r²SCAN, with Bader's analysis of the density", "program": "our DFT code", "known_error": "In our tests on over 100 crystals, our DFT code's and VASP's mean charges of an element differed by 0.01 e in the median, and by about 0.3 e at most, in perchlorates, where our DFT code's match a calculation with all the electrons."}, "notes": ["A Bader charge is not an oxidation state: in a salt it's usually smaller, and in an alloy it also counts how the atoms share the space.", "Our own script averages the atoms' charges, and gives any maximum of the density on a bond between two like atoms of a non-metal or metalloid to those atoms.", "Electrons between the atoms, as in an electride, count as an atom's unless the density has a maximum there.", "The values leave out spin–orbit coupling."], "structure": {"cell": {"a": 4.171, "c": 4.097}, "sites": [["Y", "1a", 0, 0, 0], ["Ru", "2e", 0, 0.5, 0.5], ["Ir", "1c", 0.5, 0.5, 0], ["C", "1d", 0.5, 0.5, 0.5]], "relaxed_in": "r²SCAN", "starting_structure": "a calculated one from the Alexandria database"}, "values": {"mean_charges_e": {"Y": 1.7, "Ru": -0.12, "Ir": -0.48, "C": -0.99}, "mean_basin_volumes_Å3": {"Y": 12.7, "Ru": 16.3, "Ir": 18.4, "C": 7.7}}, "ground_state": {"method": "r²SCAN", "program": "our DFT code", "energy_above_hull_meV_per_atom": 92, "magnetic_order": "none"}, "run_times": {"this_property": ["Our DFT code, r²SCAN single point with Bader charges (5 atoms, 1,152 k-points): 16 s on 4 vCPUs (AMD EPYC)."]}}